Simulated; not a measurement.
{"formula": "Hf2ZrNiCu2Ga3", "space_group": "Amm2", "property": "plasma frequency and Fermi velocity", "method": {"name": "r²SCAN", "program": "The DFT code and BoltzTraP2 26.3.1", "known_error": "In our tests on 28 metals, its plasma frequencies missed the measured ones by 13% in the median and were mostly too high, most of all in the magnets Fe and FeSn, at 1.7 and 2.6 times the measured."}, "notes": ["BoltzTraP2 interpolated the bands from 621 irreducible k-points. The sums over the Fermi surface are at 300 K, without spin–orbit coupling. The plasma frequency is Drude's, unscreened. All electrons are taken to have one mean free path λ, which isn't calculated. Correlations that make electrons heavier are left out."], "values": {"plasma_frequency_eV": 2.73, "rms_fermi_velocity_1e5_m_per_s": 3.65, "resistivity_times_mean_free_path_1e-16_ohm_m2": 25.5, "lowest_plasma_frequency_eV": 1.93, "highest_plasma_frequency_eV": 3.77, "resistivity_times_mean_free_path_along_best_axis_1e-16_ohm_m2": 13.6, "resistivity_times_mean_free_path_along_worst_axis_1e-16_ohm_m2": 49.1}, "structure": {"cell": {"a": 3.894, "b": 11.246, "c": 6.446}, "sites": [["Hf", "4d", 0, 0.2051, 0], ["Zr", "2a", 0, 0, 0.3838], ["Ni", "2a", 0, 0, 0.7992], ["Cu", "4e", 0.5, 0.1682, 0.2943], ["Ga", "2b", 0.5, 0, 0.0432], ["Ga", "4e", 0.5, 0.1235, 0.671]], "relaxed_in": "r²SCAN", "starting_structure": "a calculated one from the Open Quantum Materials Database"}, "ground_state": {"method": "r²SCAN", "program": "dft", "energy_above_hull_meV_per_atom": 11, "magnetic_order": "none"}, "notes_on_the_results": {"notes": ["The plasma frequency is 3.77 eV along a, 2.10 along b and 1.93 along c, with a root mean square of 2.73. On their own k-mesh, these sums have 0.34 states per eV and atom at the Fermi level.", "The resistivity times λ is 13.6 × 10⁻¹⁶ Ω m² along a, 42.1 along b and 49.1 along c, with a harmonic mean of 25.5."]}, "run_times": {"this_property": ["r²SCAN single point with band energies (9 atoms, 324 k-points, bands at 100 k-points): 41 s on 4 vCPUs (AMD EPYC).", "r²SCAN single point with band energies, 4 runs (9 atoms, 324 k-points): from 18 s (bands at 250 k-points) to 34 s (bands at 621 k-points) on 16 vCPUs (AMD EPYC), summing to 1.7 min.", "BoltzTraP2, band interpolation and Boltzmann transport, 3 runs (9 atoms, 7 bands): from 4 s (100 irreducible k-points) to 5 s (621 irreducible k-points) on 4 vCPUs (AMD EPYC), summing to 13 s.", "Together these used 30 vCPU-minutes."]}}